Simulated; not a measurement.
{"formula": "GdTaO4", "space_group": "Cmc2_1", "property": "Bader charges", "method": {"name": "r²SCAN, with Bader's analysis of the density", "program": "our DFT code", "known_error": "In our tests on over 100 crystals, our DFT code's and VASP's mean charges of an element differed by 0.01 e in the median, and by about 0.3 e at most, in perchlorates, where our DFT code's match a calculation with all the electrons."}, "notes": ["Sites are numbered by element in the order of the structure's list, and are given only where an element's atoms differ by 0.05 e or more.", "A Bader charge is not an oxidation state: in a salt it's usually smaller, and in an alloy it also counts how the atoms share the space.", "Our own script averages the atoms' charges, and gives any maximum of the density on a bond between two like atoms of a non-metal or metalloid to those atoms.", "The values leave out spin–orbit coupling.", "The remaining notes are on the crystal's structure and ground state.", "In a wide-gap oxide of Ti, V, Nb, Ta, Mo or W, the gap in r²SCAN is typically 0 to 15% below the measured edge of absorption, by our tests.", "r²SCAN can choose the wrong magnetic order, or give one to a crystal that really has none."], "values": {"mean_charges_e": {"Gd": 2.23, "Ta": 3.03, "O": -1.31}, "charges_of_unlike_sites_e": {"O1": -1.31, "O2": -1.35, "O3": -1.32, "O4": -1.28}, "mean_basin_volumes_Å3": {"Gd": 15.2, "Ta": 9.0, "O": 13.8}}, "structure": {"cell": {"a": 3.88, "b": 14.958, "c": 5.468}, "sites": [["Gd", "4a", 0, 0.1865, 0], ["Ta", "4a", 0, 0.4152, 0.0564], ["O", "4a", 0, 0.0949, 0.6039], ["O", "4a", 0, 0.2995, 0.2739], ["O", "4a", 0, 0.3341, 0.7835], ["O", "4a", 0, 0.473, 0.398]], "relaxed_in": "r²SCAN", "starting_structure": "a calculated one from the Alexandria database"}, "ground_state": {"method": "r²SCAN", "program": "our DFT code", "energy_above_hull_meV_per_atom": 70, "magnetic_order": "antiferromagnetic"}, "repeats": [{"of": "Bader's analysis", "report": ["The program critic2 divided VASP's r²SCAN density of our DFT code's structure among the atoms by Bader's method.", "Bader charges, in e, as each element's mean: Gd +2.22, Ta +2.96 and O −1.30.", "Where an element's atoms differ, their charges by site are: O1 −1.29, O2 −1.35, O3 −1.30 and O4 −1.25."]}], "notes_on_the_results": {"notes": ["The remaining notes are on the crystal's structure and ground state.", "The crystal lies 70 meV per atom above another structure of this formula, one from the Materials Project in space group P2/c."]}, "run_times": {"this_property": ["Our DFT code, r²SCAN single point with Bader charges (12 atoms, 288 k-points, spin-polarised): 49 s on 16 vCPUs (AMD EPYC)."]}}